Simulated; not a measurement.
{"material": "amorphous SiO₂/largely crystalline HfO₂ with an oxide layer of 50% La and 50% Sm", "family": "dipole layers between amorphous silica and largely crystalline hafnia", "design": {"dopant": "La", "codopant": "Sm", "share": 50}, "added_cations_1e14_per_cm2": {"La": 3.63, "Sm": 3.63}, "method": "Learned potentials made this structure. NEP89 quenched the two films, and PET-MAD relaxed them, and then, with every mass set to 25 u, melted the middle of the stack at 5000 K, held it at 3200 K for 4.5 ps, cooled it to 1400 K in 9 ps and then to 100 K, and relaxed it. r²SCAN in our DFT code at 500 eV (PAW, Γ point, dipole correction) then relaxed it for up to 12 steps, towards 0.12 eV/Å. Atoms tagged 0 stayed where the potentials put them, and those tagged 2 moved as one body. The undoped stacks' and crystalline oxides' values were calculated beforehand in our DFT code, with the same PAW files. A threshold shift is the vacuum step of a blank, which is the same stack with a layer of HfO₂, less this stack's. The learned potential is poor for open 4f shells, so it melted Y in place of Sm, and only the DFT relaxation tells the two apart. There Sm is trivalent, with its 4f electrons held in the core, so their levels are left out of the gap.", "check_against_measurements": "This method missed its check: for six elements, differences between mean shifts were 0.32 V off, where 0.25 was allowed and predicting no change gives 0.44. That supports a large change's direction, and not its size. The other quantities are unchecked. No measured shift was compared for Sm.", "limits": "There is no silicon channel, gate metal or fixed charge, and the layer was put at the interface by hand. The potentials have no explicit long-range electrostatics. PET-MAD's energies favour large dipoles more than r²SCAN's do, so it probably exaggerates differences between layers. The slab's free faces can set its gap. The melt's height is fixed by an assumed volume for each oxide, which the added thickness mostly repeats.", "note": "This is one small glass. Its step scatters from glass to glass by 0.6 to 1.2 V, depending on the layer, so only the mean of many is a prediction. A state's shares are as our DFT code divides it among the atoms, and another division would give other shares.", "caution": "Some of these results are doubtful; see the notes after them.", "zero_of_the_shifts": "The blank only adds HfO₂ to HfO₂, which should shift nothing, yet its vacuum step lies 0.26 ± 0.05 V from that of the stack with no layer, for an unknown cause. So the zero of these shifts is unsure by about that much, and those from the blank were mostly more negative than the measured ones.", "threshold_shift_of_all_cells_V": {"mean": -0.546, "standard_error": 0.072, "cells": 128, "mean_from_the_stack_with_no_layer": -0.282}, "r2SCAN": {"vacuum_step_hafnia_less_silica_eV": -2.527, "slab_gap_eV": 3.914, "highest_filled_state_shares": {"Si": 0.02, "O": 0.93, "Hf": 0.0, "La": 0.04, "Sm": 0.02}, "lowest_empty_state_shares": {"Si": 0.0, "O": 0.39, "Hf": 0.61, "La": 0.0, "Sm": 0.0}, "threshold_shift_V": 0.833, "largest_force_left_eV_per_angstrom": 0.091, "dopants": {"La": {"effective_coordination_number": 5.36, "oxygen_bond_angstrom": 2.461, "share_of_its_oxygens_on_Si": 0.59, "share_of_its_oxygens_on_Hf": 0.41}, "Sm": {"effective_coordination_number": 5.0, "oxygen_bond_angstrom": 2.309, "share_of_its_oxygens_on_Si": 0.55, "share_of_its_oxygens_on_Hf": 0.45}}, "Si_O_Si_bridges": 41, "oxygens_on_one_Si": 15, "O_O_bonds": 0}, "structure_from_the_learned_potentials": {"cell_angstrom": [10.5, 10.5, 29.0], "elements": "Si O O O O O Si O O O O O Si Si O Si O O O Si O O O Si O Si Si Si O O Si Si O Si Si Si O O O Si Si O Si O O Si O O O O O Si O Si O O O O Si O Si O Si O O O O O O O O O O O O O O O Hf Hf O O O O O Hf Hf Hf Hf O O O O O O O Hf O Hf Hf O Hf O Hf Hf O O O O O Hf O O O O O O Hf O O O Hf O O Hf Hf O Hf O O Hf O Hf Hf O Hf O O O O O O Hf Hf La La La O O O O O O O La O O O Sm Sm O O Sm Sm", "tags": "11011111001111111000010010000111011000100000100000101010101000101110011111122212122121211121221121222221222111211212211212111112221221221112221111111111111111111111", "positions_angstrom": [[1.677, 9.843, 12.391], [4.44, 3.633, 15.419], [5.498, 1.942, 7.575], [5.567, 8.101, 11.816], [6.218, 3.397, 13.0], [3.675, 7.877, 9.895], [2.563, 6.821, 9.254], [2.58, 2.343, 13.954], [8.62, 5.064, 6.476], [3.021, 6.167, 7.782], [1.951, 2.106, 11.712], [6.374, 5.2, 11.02], [5.007, 8.732, 10.363], [5.389, 4.41, 12.045], [6.912, 7.144, 13.903], [9.674, 4.669, 13.039], [8.001, 7.247, 11.404], [2.45, 4.68, 5.573], [6.457, 4.384, 7.805], [3.416, 8.642, 6.037], [3.221, 0.674, 7.215], [8.158, 5.786, 9.126], [1.993, 8.897, 6.833], [6.089, 3.212, 6.753], [0.65, 0.429, 13.109], [8.752, 9.887, 7.098], [2.376, 6.126, 6.267], [6.188, 8.374, 7.588], [5.011, 3.895, 5.75], [3.126, 1.585, 9.528], [0.593, 7.43, 13.996], [1.714, 1.28, 10.331], [9.232, 0.253, 5.798], [7.876, 5.76, 10.743], [2.995, 2.959, 15.452], [0.744, 7.982, 7.359], [3.233, 3.182, 7.568], [9.786, 8.64, 7.27], [1.158, 7.607, 8.889], [7.53, 5.58, 7.592], [8.826, 3.444, 6.377], [0.48, 1.343, 7.416], [0.002, 1.269, 5.856], [3.533, 9.895, 5.006], [2.278, 5.67, 10.316], [3.462, 3.5, 5.969], [7.404, 2.807, 5.906], [4.726, 8.61, 6.97], [8.807, 0.345, 8.417], [3.287, 2.171, 5.062], [7.6, 9.517, 12.913], [3.953, 1.818, 8.117], [1.164, 8.336, 12.728], [2.821, 0.724, 5.609], [1.724, 3.942, 15.709], [9.991, 2.781, 5.449], [4.897, 10.301, 10.658], [9.069, 2.975, 7.919], [7.102, 8.021, 12.54], [6.768, 6.92, 7.17], [9.789, 1.638, 8.476], [0.836, 6.633, 6.429], [0.989, 2.043, 13.43], [7.237, 9.408, 6.924], [1.63, 10.213, 10.789], [0.221, 1.767, 9.81], [3.356, 3.687, 18.372], [3.229, 7.18, 5.356], [1.272, 0.677, 5.095], [8.916, 4.808, 11.599], [4.382, 3.353, 11.286], [6.122, 8.475, 9.193], [0.786, 5.43, 19.531], [8.847, 5.403, 20.325], [1.06, 1.951, 20.161], [10.018, 5.415, 23.944], [1.961, 5.421, 23.984], [7.529, 3.672, 22.176], [2.381, 1.866, 18.463], [0.813, 0.165, 23.564], [6.368, 0.45, 18.381], [10.055, 3.664, 21.987], [1.962, 8.914, 23.984], [6.218, 1.127, 14.826], [4.762, 5.427, 23.925], [10.331, 0.2, 19.901], [3.393, 8.919, 22.449], [10.398, 3.667, 19.826], [10.085, 3.466, 16.206], [3.434, 7.362, 18.269], [4.764, 1.926, 23.927], [3.594, 8.962, 20.356], [10.055, 7.166, 21.988], [4.804, 7.171, 21.967], [0.737, 2.994, 17.893], [0.394, 3.551, 12.824], [8.646, 5.422, 22.472], [6.02, 8.677, 19.513], [8.645, 1.922, 22.471], [0.813, 7.167, 23.566], [7.531, 7.174, 22.176], [6.054, 0.175, 23.559], [4.763, 8.924, 23.923], [2.149, 8.928, 18.722], [0.814, 3.666, 23.566], [2.275, 0.167, 22.166], [4.803, 3.67, 21.971], [3.681, 10.482, 18.319], [8.451, 7.107, 18.328], [3.582, 5.456, 20.408], [6.055, 3.673, 23.559], [0.894, 8.895, 20.274], [5.897, 5.649, 19.45], [7.203, 5.424, 23.988], [3.946, 1.858, 20.174], [2.277, 3.67, 22.169], [10.018, 8.923, 23.943], [7.722, 9.059, 18.43], [8.902, 1.893, 20.244], [1.965, 1.916, 23.983], [7.637, 8.967, 16.433], [6.055, 7.174, 23.556], [6.447, 3.238, 18.907], [0.701, 7.686, 18.076], [4.621, 7.131, 19.836], [7.602, 5.198, 18.536], [1.882, 7.048, 14.903], [3.394, 1.919, 22.452], [7.206, 1.926, 23.994], [7.527, 0.176, 22.177], [4.693, 3.842, 19.779], [7.203, 8.926, 23.989], [3.393, 5.422, 22.451], [4.945, 10.487, 19.836], [2.274, 7.169, 22.164], [8.645, 8.925, 22.47], [8.856, 8.939, 20.247], [1.161, 0.146, 18.324], [8.98, 3.714, 18.326], [4.802, 0.172, 21.97], [10.023, 1.916, 23.94], [10.053, 0.163, 21.985], [10.135, 7.145, 19.775], [7.899, 1.911, 18.372], [1.842, 5.759, 17.211], [4.722, 1.228, 12.387], [4.024, 7.695, 13.86], [10.499, 2.022, 14.786], [4.295, 5.393, 12.787], [8.788, 4.288, 14.345], [8.998, 0.15, 18.309], [10.084, 5.439, 16.431], [3.058, 1.655, 16.459], [0.004, 6.054, 13.297], [8.554, 10.445, 14.736], [7.122, 5.182, 16.622], [8.28, 2.239, 16.404], [3.184, 9.947, 12.98], [4.925, 0.195, 16.321], [6.612, 3.413, 15.109], [4.466, 8.874, 15.576], [9.87, 8.206, 14.732], [2.494, 4.35, 11.885], [8.345, 6.823, 15.671]]}, "structure_after_r2SCAN": {"cell_angstrom": [10.5, 10.5, 29.0], "elements": "Si O O O O O Si O O O O O Si Si O Si O O O Si O O O Si O Si Si Si O O Si Si O Si Si Si O O O Si Si O Si O O Si O O O O O Si O Si O O O O Si O Si O Si O O O O O O O O O O O O O O O Hf Hf O O O O O Hf Hf Hf Hf O O O O O O O Hf O Hf Hf O Hf O Hf Hf O O O O O Hf O O O O O O Hf O O O Hf O O Hf Hf O Hf O O Hf O Hf Hf O Hf O O O O O O Hf Hf La La La O O O O O O O La O O O Sm Sm O O Sm Sm", "tags": "11011111001111111000010010000111011000100000100000101010101000101110011111122212122121211121221121222221222111211212211212111112221221221112221111111111111111111111", "positions_angstrom": [[1.768, 9.777, 12.269], [4.333, 3.65, 15.241], [5.498, 1.942, 7.575], [5.586, 8.196, 11.726], [6.3, 3.445, 12.709], [3.68, 7.906, 9.85], [2.562, 6.854, 9.227], [2.537, 2.302, 13.814], [8.62, 5.064, 6.476], [3.021, 6.167, 7.782], [1.916, 2.025, 11.656], [6.347, 5.302, 10.819], [5.004, 8.772, 10.27], [5.401, 4.457, 11.828], [6.866, 7.18, 13.733], [9.691, 4.627, 12.864], [8.041, 7.278, 11.303], [2.45, 4.68, 5.573], [6.457, 4.384, 7.805], [3.416, 8.642, 6.037], [3.221, 0.674, 7.215], [8.24, 5.812, 9.057], [1.993, 8.897, 6.833], [6.089, 3.212, 6.753], [0.685, 0.295, 13.017], [8.752, 9.887, 7.098], [2.376, 6.126, 6.267], [6.188, 8.374, 7.588], [5.011, 3.895, 5.75], [3.117, 1.598, 9.512], [0.692, 7.338, 13.779], [1.71, 1.231, 10.259], [9.232, 0.253, 5.798], [7.883, 5.803, 10.637], [2.906, 2.95, 15.281], [0.744, 7.982, 7.359], [3.233, 3.182, 7.568], [9.786, 8.64, 7.27], [1.156, 7.633, 8.889], [7.53, 5.58, 7.592], [8.826, 3.444, 6.377], [0.48, 1.343, 7.416], [0.002, 1.269, 5.856], [3.533, 9.895, 5.006], [2.261, 5.726, 10.302], [3.462, 3.5, 5.969], [7.404, 2.807, 5.906], [4.726, 8.61, 6.97], [8.807, 0.345, 8.417], [3.287, 2.171, 5.062], [7.69, 9.535, 12.756], [3.953, 1.818, 8.117], [1.342, 8.23, 12.549], [2.821, 0.724, 5.609], [1.619, 3.923, 15.491], [9.991, 2.781, 5.449], [4.892, 10.348, 10.469], [9.069, 2.975, 7.919], [7.125, 8.069, 12.397], [6.768, 6.92, 7.17], [9.789, 1.638, 8.476], [0.836, 6.633, 6.429], [0.979, 1.949, 13.237], [7.237, 9.408, 6.924], [1.669, 10.157, 10.678], [0.207, 1.742, 9.811], [3.277, 3.701, 18.119], [3.229, 7.18, 5.356], [1.272, 0.677, 5.095], [8.869, 4.805, 11.484], [4.354, 3.409, 11.132], [6.165, 8.456, 9.184], [0.687, 5.456, 19.331], [8.74, 5.417, 20.073], [0.962, 1.959, 19.95], [9.909, 5.434, 23.682], [1.852, 5.44, 23.722], [7.42, 3.692, 21.914], [2.304, 1.873, 18.261], [0.704, 0.185, 23.302], [6.293, 0.472, 18.177], [9.947, 3.684, 21.725], [1.853, 8.934, 23.722], [6.084, 1.153, 14.428], [4.654, 5.446, 23.664], [10.244, 0.223, 19.654], [3.285, 8.939, 22.187], [10.304, 3.683, 19.576], [10.026, 3.47, 15.982], [3.329, 7.384, 18.024], [4.655, 1.946, 23.665], [3.479, 8.972, 20.107], [9.946, 7.186, 21.726], [4.695, 7.191, 21.705], [0.67, 3.025, 17.702], [0.294, 3.423, 12.634], [8.537, 5.442, 22.21], [5.905, 8.688, 19.24], [8.537, 1.942, 22.209], [0.705, 7.187, 23.304], [7.422, 7.194, 21.914], [5.945, 0.194, 23.297], [4.654, 8.943, 23.661], [2.042, 8.943, 18.464], [0.706, 3.686, 23.304], [2.166, 0.186, 21.904], [4.694, 3.689, 21.709], [3.578, 10.489, 18.095], [8.341, 7.13, 18.094], [3.479, 5.475, 20.15], [5.947, 3.693, 23.297], [0.793, 8.906, 20.02], [5.773, 5.666, 19.162], [7.094, 5.444, 23.726], [3.841, 1.878, 19.927], [2.169, 3.689, 21.907], [9.91, 8.942, 23.681], [7.63, 9.097, 18.199], [8.802, 1.924, 20.006], [1.856, 1.935, 23.722], [7.656, 9.07, 16.209], [5.947, 7.194, 23.294], [6.363, 3.26, 18.665], [0.589, 7.701, 17.824], [4.518, 7.15, 19.571], [7.499, 5.197, 18.307], [1.937, 6.941, 14.739], [3.286, 1.939, 22.19], [7.097, 1.945, 23.732], [7.418, 0.195, 21.915], [4.602, 3.871, 19.52], [7.094, 8.945, 23.728], [3.285, 5.441, 22.189], [4.838, 10.489, 19.584], [2.166, 7.189, 21.902], [8.536, 8.945, 22.208], [8.75, 8.964, 20.005], [1.064, 0.169, 18.08], [8.894, 3.715, 18.07], [4.693, 0.192, 21.708], [9.914, 1.936, 23.678], [9.945, 0.182, 21.723], [10.034, 7.16, 19.508], [7.817, 1.926, 18.135], [1.796, 5.737, 17.015], [4.814, 1.264, 12.22], [4.095, 7.643, 13.718], [10.458, 1.953, 14.592], [4.378, 5.419, 12.677], [8.825, 4.333, 14.202], [8.922, 0.179, 18.086], [10.061, 5.427, 16.286], [2.946, 1.66, 16.287], [0.168, 5.936, 13.062], [8.718, 10.466, 14.505], [7.047, 5.2, 16.411], [8.216, 2.194, 16.166], [3.26, 9.944, 12.874], [4.901, 0.188, 16.056], [6.551, 3.436, 14.876], [4.529, 8.732, 15.513], [9.967, 8.148, 14.458], [2.436, 4.383, 11.895], [8.339, 6.872, 15.501]]}, "notes_on_the_results": {"known_limit": "Where our DFT code holds a lanthanide's 4f shell in the core, it uses pslibrary's PAW files with an added f projector. That projector was set by agreement with VASP, so a repeat in VASP isn't wholly independent. "}, "run_times": ["melt and quench of 2 cells with the learned potential PET-MAD, 64 runs (164 atoms): 2,513 to 6,662 s each on 4 vCPUs (AMD EPYC, Intel Xeon).", "r²SCAN relaxation in our DFT code, 128 runs (164 atoms): 166 to 1,082 s each on 16 vCPUs (AMD EPYC, Intel Xeon).", "HSE06 single point in our DFT code, 4 runs (164 atoms): 564 to 1,004 s each on 16 vCPUs (AMD EPYC, Intel Xeon)."]}